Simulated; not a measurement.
{"what": "The least recoil energy that knocks OH off a surface, as in sputtering and in the ion step of plasma atomic layer etching", "surface": "a rearranged form of amorphous InGaZnO₄ with OH", "kick": "It's given to the group OH, led by its O, along the outward normal. All its atoms get the same velocity, whereas a real collision usually hits one. Of a recoil of the O alone, only 94% would be the motion of the group as a whole, so its threshold could be quite different.", "series": "Other records change the material, its ending, the modifier, its coverage, the kicked atoms or the angle.", "method": "Born–Oppenheimer molecular dynamics in plane-wave PAW DFT, with r²SCAN in VASP, a cutoff of 400 eV and no dipole correction. It has Γ alone, Gaussian smearing of 0.08 eV, whose free energy it follows, and the PAW files Ga_d, H, In_d, O and Zn.", "search": "The kicked atoms are given one common velocity, and the rest start still, at 0 K. Velocity Verlet moves them on VASP's forces, with no thermostat and a time step that keeps each move under about 0.1 Å. As bonds stretch, the electrons are solved again from spin-polarised starts, and a lower state is taken. A trial near the threshold then goes back to about where that state became the lower. The energy that it still gains is added to the outward motion of the kicked atoms and their ligands. A trial ends once the leading atom has turned back, or has come clear, with whatever it carries, by 2.5 Å more than the covalent radii's sum and at least 4 Å, or by 0.8 Å less once it's over the whole slab and pulled by under 0.2 eV/Å. One that does neither in 1.6 ps or 700 steps, or that nears the slab's next image, counts as not leaving. One that is clear counts as leaving if it has energy to spare. That is its kinetic energy along the normal, less the binding that remains and the numerical drift of the total energy, of which a hot molecule, or one with atoms that weren't kicked, is charged only its rise's share. The binding comes from the slab and the fragment calculated apart, each neutral and as it stands. Kicks are tried until one that takes it off and one that doesn't lie within 6%. That assumes that a stronger kick never does less, which can fail where the atom runs into others or can take them with it. Where that seemed likely, a weaker kick was tried too.", "limits": "This is one site and one direction, and counts only the first flight. What leaves is taken to be neutral, and the electrons stay in their lowest state that was found. Their total spin is free to change, which a real flight may be too quick for, and would then cost more. There are no vibrations, which would spread the threshold, and no spin–orbit coupling, which would lower it for a heavy open-shell atom. It isn't the ion energy at which sputtering begins, since an ion passes on only part of its energy, and that has to be turned outwards.", "check_against_measurements": "Three thresholds in r²SCAN were checked against electron-beam damage. A threshold's largest part is the energy to free an atom, which was checked by 24 elements' cohesive energies, without zero-point or spin–orbit terms. In r²SCAN those are a mean of 0.36 eV (6%) off, and the differences between elements 0.51 eV (25%), of which 94% have the right sign. The three thresholds meet the marks that were set beforehand, and those differences miss theirs, of 20%. Neither check has a surface of this sort, so it's unchecked.", "slab": "Ga₁₂In₁₂Zn₁₂H₁₄O₅₅, over 116 Å². The slab was cut from a glass that the learned potential PET-MAD-S 1.6 quenched from the melt, and that r²SCAN+rVV10 relaxed to zero stress. Its lower part is held, and carries three split water molecules. That potential placed the water, and annealed the slab, and r²SCAN+rVV10 then chose among several forms. This is one patch of 1.2 nm² of one glass, whose sites differ from each other and from other patches'. All that, and any count in its name, describes the surface as it was first made. A further search with nothing added, on learned potentials and then in DFT, found a rearranged form, which is the start here. Its energy against the first, in eV a cell, is -0.44 in r²SCAN+rVV10, -0.20 in RPBE and -0.43 in rev-vdW-DF2. Back bonds broken: 3 Ga–O, 2 In–O and 1 Zn–O. New ones: 2 In–O, 1 Ga–O and 1 Zn–O. A real surface needn't have this form. Its lattice is r²SCAN+rVV10's, from our DFT code. Its free atoms were relaxed in r²SCAN in VASP, to a largest force of 0.02 eV/Å.", "threshold_in_r²SCAN": {"eV": 5.27, "between_eV": [5.131, 5.413], "found": "where the spare energy vanishes, by interpolation", "the_O_leaves_just_above_it_as": "OH", "ratio_to_the_frozen_removal_energy": 1.15}, "the_kicked_atoms": {"about": "In r²SCAN, before the kick. Bonds are judged by distance, up to 1.25 times the covalent radii's sum, but none is counted between a compound's cations, and only one for an H on a non-metal. Bader's charges scatter by about 0.1 e between like atoms.", "kicked_mass_Da": 17.0, "depth_of_the_O_under_the_highest_atom_Å": 1.33, "bonds_to_the_rest_Å": {"O–Ga": [1.83]}, "bonds_within_the_group_Å": {"O–H": [0.97]}, "Bader_charges_e": {"the_kicked_O": -1.27, "the_whole_group": -0.66, "mean_of_the_atoms_that_hold_it": {"Ga": 1.9}}, "the_slab's_gap_on_these_k_points_eV": 1.93}, "frozen_removal_energy": {"about": "The energy to take the kicked atoms far away with every atom frozen, theirs and the slab's, as single points on the r²SCAN structure. The slab and the free atoms are each neutral, and each the lowest that a few starting spins led to. The other methods start from r²SCAN's electronic states, and only rVV10 has long-range dispersion. Nothing relaxes, so it's more than a desorption energy.", "eV": {"r²SCAN": 4.59, "r²SCAN+rVV10": 4.66, "PBEsol": 4.79, "RPBE": 4.21, "HSE06": 4.61}, "the_methods": "agree that it costs energy", "spread_eV": 0.57, "spread_%_of_r²SCAN's": 12.5, "moments_in_r²SCAN_μB": {"free OH": 1, "the slab that is left": 1.0}}, "trials_in_r²SCAN": [{"kick_eV": 5.131, "outcome": "OH comes clear, but would fall back", "after_fs": 253, "steps_calculated": 176, "highest_rise_of_the_group's_centre_Å": 4.21, "kinetic_energy_along_the_normal_eV": 0.01, "binding_that_remains_eV": 0.18, "spare_eV": -0.21, "gained_by_changes_of_spin_state_eV": 0.02, "drift_of_the_total_energy_%_of_the_kick": 0.8}, {"kick_eV": 5.413, "outcome": "OH leaves", "after_fs": 84, "steps_calculated": 62, "highest_rise_of_the_group's_centre_Å": 3.36, "kinetic_energy_along_the_normal_eV": 0.46, "binding_that_remains_eV": 0.17, "spare_eV": 0.21, "gained_by_changes_of_spin_state_eV": 0.03, "drift_of_the_total_energy_%_of_the_kick": 1.4}, {"kick_eV": 6.722, "outcome": "OH leaves", "after_fs": 57, "steps_calculated": 46, "highest_rise_of_the_group's_centre_Å": 3.4, "kinetic_energy_along_the_normal_eV": 1.91, "binding_that_remains_eV": 0.17, "spare_eV": 1.68, "gained_by_changes_of_spin_state_eV": 0.03, "drift_of_the_total_energy_%_of_the_kick": 0.9}], "the_slowest_flight_that_left": {"about": "In r²SCAN, after the kick of 5.413 eV. The rise, the kinetic energy and the pull are along the normal, for the centre of mass of the kicked atoms with any ligands that hung on them, less any that have broken away. Their moment is that within the PAW spheres, which hold only part of it.", "columns": ["fs", "rise_Å", "kinetic_energy_eV", "the_cell's_potential_energy_eV", "pull_back_eV_per_Å", "moment_μB"], "rows": [[7.06, 0.54, 4.51, 0.89, 2.69, 0.0], [15.08, 1.06, 3.05, 2.15, 2.68, 0.0], [24.05, 1.53, 1.93, 3.13, 2.1, 0.0], [36.05, 2.02, 1.19, 3.87, 1.06, 0.46], [51.05, 2.52, 0.78, 4.25, 0.67, 0.59], [69.05, 3.0, 0.55, 4.55, 0.34, 0.66]], "hardest_pull_eV_per_Å": 2.91, "at_a_rise_of_Å": 0.71, "as_OH_comes_clear": {"angle_from_the_normal_deg": 35, "kinetic_energy_of_its_sideways_motion_eV": 0.22, "kinetic_energy_of_its_rotation_and_vibration_eV": 0.0, "kinetic_energy_of_the_slab_eV": 0.13, "largest_move_of_an_atom_of_the_slab_Å": 0.32}}, "tests_of_the_method": {"The frozen removal energy in r²SCAN on a shifted 2×2 mesh": {"eV": 4.68, "difference_eV": 0.09, "difference_%": 2.0}}, "structure": {"about": "In Å, with atoms counted from 0.", "cell": [[10.829, 0.0, 0.0], [0.318, 10.751, 0.0], [0.0, 0.0, 25.9]], "symbols": ["O", "O", "Zn", "Zn", "O", "In", "In", "O", "O", "O", "Zn", "O", "O", "In", "Ga", "Ga", "O", "O", "O", "O", "O", "Zn", "O", "In", "In", "O", "O", "O", "O", "In", "O", "In", "Zn", "O", "Ga", "Zn", "In", "O", "Zn", "O", "O", "H", "H", "O", "H", "H", "O", "H", "H", "In", "O", "O", "O", "O", "Ga", "O", "O", "Zn", "O", "O", "Ga", "O", "O", "O", "Ga", "Ga", "In", "Zn", "Zn", "In", "In", "Ga", "O", "O", "O", "Ga", "O", "O", "Zn", "Zn", "O", "O", "O", "O", "Ga", "Ga", "Ga", "O", "O", "O", "H", "O", "H", "O", "H", "O", "O", "O", "H", "H", "H", "O", "O", "H", "H"], "positions": [[8.868, 9.608, 3.05], [4.489, 2.702, 5.114], [3.717, 7.121, 3.902], [6.086, 3.032, 4.03], [6.423, 4.947, 3.963], [3.377, 4.463, 5.578], [2.622, 1.39, 5.402], [1.716, 3.176, 5.243], [3.888, 10.652, 4.162], [0.259, 7.92, 5.051], [0.766, 6.134, 4.088], [2.601, 5.678, 4.016], [10.501, 5.272, 5.447], [7.698, 0.346, 4.124], [4.83, 9.322, 5.173], [9.493, 8.29, 4.071], [5.386, 7.717, 4.442], [3.435, 8.628, 6.243], [8.09, 4.944, 6.619], [6.345, 10.305, 5.376], [8.415, 7.617, 5.45], [1.709, 9.127, 5.236], [9.246, 10.39, 5.787], [6.727, 6.307, 5.645], [10.23, 7.105, 6.838], [7.258, 2.042, 5.269], [2.184, 5.177, 7.183], [3.678, 0.929, 7.12], [9.913, 2.411, 6.734], [0.573, 3.853, 6.89], [4.987, 5.459, 6.582], [7.68, 9.351, 6.783], [4.381, 7.154, 7.381], [0.994, 0.127, 5.881], [10.218, 0.599, 6.681], [8.079, 2.971, 6.749], [5.629, 1.426, 6.6], [6.286, 7.765, 7.385], [2.419, 8.978, 7.968], [6.467, 2.804, 7.964], [10.09, 6.826, 2.95], [9.985, 6.903, 2.0], [9.552, 5.044, 5.396], [6.706, 1.677, 2.732], [6.159, 1.301, 2.038], [6.772, 5.285, 3.134], [2.513, 8.651, 3.381], [1.832, 8.44, 2.737], [3.297, 10.146, 3.561], [2.425, 5.419, 9.259], [0.553, 8.55, 7.806], [3.313, 7.399, 8.917], [10.417, 5.455, 8.233], [7.191, 5.736, 9.261], [10.279, 9.298, 9.115], [8.764, 8.286, 8.464], [6.599, 0.105, 8.017], [5.85, 4.64, 8.2], [2.86, 10.203, 9.408], [1.435, 2.176, 8.141], [2.867, 1.166, 8.752], [9.821, 0.312, 8.523], [3.538, 1.926, 10.292], [8.796, 3.019, 9.345], [8.824, 4.899, 8.959], [7.089, 7.561, 9.071], [7.331, 1.418, 9.422], [4.123, 8.656, 10.213], [9.445, 0.598, 12.021], [1.966, 2.465, 11.813], [10.669, 2.162, 9.433], [4.701, 3.299, 10.704], [8.26, 8.071, 11.881], [0.333, 1.186, 11.181], [10.267, 6.476, 12.799], [7.826, 3.718, 11.718], [7.907, 0.057, 10.924], [1.048, 3.897, 10.366], [10.247, 8.362, 12.334], [1.796, 10.187, 11.221], [6.45, 2.773, 10.915], [6.061, 8.579, 10.207], [9.217, 5.021, 10.933], [11.01, 9.125, 10.753], [8.455, 6.3, 12.262], [7.086, 9.451, 11.515], [0.239, 5.175, 11.623], [7.224, 5.091, 12.754], [9.815, -0.738, 13.386], [3.761, 3.611, 12.331], [3.694, 4.536, 12.601], [1.757, 6.204, 11.124], [2.026, 7.105, 11.421], [8.922, 2.467, 12.556], [9.743, 2.909, 12.854], [13.794, 8.586, 11.769], [0.592, 3.797, 12.971], [2.394, 0.601, 12.709], [3.344, 0.401, 12.735], [14.291, 8.76, 12.581], [0.716, 4.147, 13.863], [4.37, 4.637, 9.517], [5.787, 10.017, 12.669], [6.107, 10.72, 13.249], [-0.306, -0.507, 13.999]], "held_atoms": [0, 1, 2, 3, 4, 5, 6, 7, 8, 9, 10, 11, 12, 13, 14, 15, 16, 17, 18, 19, 20, 21, 22, 23, 24, 25, 26, 27, 28, 29, 30, 31, 32, 33, 34, 35, 36, 37, 38, 39, 40, 41, 42, 43, 44, 45, 46, 47, 48], "kicked_atoms": [102, 103], "direction_of_the_kick": [0, 0, 1], "moves_of_over_0.2_Å_by_the_end_of_the_trial_at_5.413_eV": {"O 76": [-0.18, 0.09, 0.23], "Ga 85": [0.0, -0.02, 0.31], "O 97": [-0.15, 0.03, 0.16], "H 98": [-0.16, 0.04, 0.27], "H 99": [-0.15, -0.12, 0.09], "O 102": [0.91, -0.59, 3.38], "H 103": [1.53, -1.16, 3.03]}}, "run_times": ["r²SCAN relaxation in VASP (105 atoms): 1,172 s on 32 vCPUs (AMD EPYC).", "single point in VASP (r²SCAN), 7 runs (103 to 105 atoms): 103 to 705 s each on 32 vCPUs (AMD EPYC, Intel Xeon).", "single points of a free atom or molecule in VASP, in several spin states (r²SCAN), 4 runs (2 atoms): 40 to 197 s each on 16 vCPUs (AMD EPYC).", "a leg of a r²SCAN trajectory in VASP, 8 runs (105 atoms): 761 to 4,601 s each on 32 vCPUs (AMD EPYC, Intel Xeon).", "single points in VASP (r²SCAN, r²SCAN+rVV10, PBEsol, RPBE), 2 runs (103 to 105 atoms): 203 to 474 s each on 32 vCPUs (AMD EPYC).", "single points of a free atom or molecule in VASP, in several spin states (r²SCAN, r²SCAN+rVV10, PBEsol, RPBE) (2 atoms): 56 s on 16 vCPUs (AMD EPYC).", "r²SCAN single point in VASP, with Bader's charges by critic2 (105 atoms): 168 s on 32 vCPUs (AMD EPYC).", "single points in VASP (r²SCAN, HSE06), 2 runs (103 to 105 atoms): 956 to 2,234 s each on 32 vCPUs (AMD EPYC, Intel Xeon).", "single points of a free atom or molecule in VASP, in several spin states (r²SCAN, HSE06) (2 atoms): 49 s on 16 vCPUs (AMD EPYC)."]}